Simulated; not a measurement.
{"formula": "HgCd2Te3", "space_group": "Cmc2_1", "property": "point defect", "of": {"defect": "Yb on Hg's site"}, "method": {"name": "r²SCAN+rVV10 supercell at one k-point, searched from several starting structures in PBEsol, corrected for its size, and set against HSE06's band edges", "program": "VASP 6.6.1, with our DFT code for the band edges and the permittivity, and pydefect 0.10.1 for the correction", "known_error": "Levels of a 4f shell weren't checked against measurement, but in r²SCAN Eu's lay 1.1 and 2.9 eV nearer the valence band, in two crystals, than an empirical model of spectra puts them; formation energies were 0.5 eV off for Schottky and Frenkel pairs, nearly all in halides, and a like calculation of neutral oxygen vacancies was 0.8 eV off."}, "notes": ["Charges from +2 to −2 were calculated, in a supercell of 48 atoms whose images lie 11.0 Å apart. There, at one mean-value k-point, away from Γ, VASP relaxed 14 defect structures with PBEsol, and then, with r²SCAN+rVV10, the best at each charge that the defect held. A relaxation stops, often at its first step in the second functional, once it is predicted to gain under 4 meV more in the first or 8 meV in the second, and that gain is counted. One that runs out of steps may have up to 50 meV left. The size correction (after Kumagai and Oba) uses a static permittivity of 12.5 to 13.5 by axis.", "An electron that might trap itself beside it wasn't sought. Only the nearest neighbours are listed, so longer bonds may be left out.", "The remaining notes are on the crystal's structure and ground state.", "The ground state's two gaps alone don't show whether spin–orbit coupling has inverted the bands.", "Without spin–orbit coupling, a narrow gap in r²SCAN+rVV10 of a compound of Sb, Te, Hg or Tl can be too wide as well as too narrow.", "With spin–orbit coupling a gap in r²SCAN+rVV10 is usually too narrow, unless the bands are inverted, so it needn't be nearer the real one than the gap without."], "caution": "Some of these results are doubtful; see the notes after them.", "structure": {"cell": {"a": 13.802, "b": 7.971, "c": 7.563}, "sites": [["Hg", "4a", 0, 0.1668, 0], ["Cd", "8b", 0.1669, 0.3333, 0.4988], ["Te", "4a", 0, 0.167, 0.374], ["Te", "8b", 0.1669, 0.3338, 0.8723]], "relaxed_in": "r²SCAN+rVV10", "starting_structure": "a calculated one from the Open Quantum Materials Database"}, "values": {"stable_charges": null, "transition_levels": null, "formation_energy_with_fermi_level_at_valence_band_top_eV": null, "formation_energy_with_fermi_level_in_mid_gap_eV": null}, "ground_state": {"method": "r²SCAN+rVV10", "program": "our DFT code", "energy_above_hull_meV_per_atom": 8, "magnetic_order": "none"}, "notes_on_the_results": {"notes": ["The band edges are HSE06's, by our DFT code, 1.1 eV apart. Aligned by the mean electrostatic potential, HSE06's valence-band top lies 0.21 eV below r²SCAN+rVV10's, and its conduction-band bottom 0.20 eV above r²SCAN+rVV10's, whose gap is 0.65 eV with the supercell's settings. These values leave out spin–orbit coupling, which narrows the ground state's gap by 0.25 eV. Unless it is said below, a deep level stays put while those edges move, so its depth changes by that edge's shift.", "The defect's levels aren't settled, since at a charge of +2, +1 and −2 a run didn't finish or didn't settle.", "The study goes on without counting those runs of the defect, so none of the numbers below is settled. That leaves no calculated state at a charge of +2 and −2, though one there may be stable. It may lie far lower, so any formation energy below may be far too high, and any charge beyond those that were calculated is a guess. As the Fermi level rises through the gap, the defect's charge goes from +1 to 0. (+1/0) lies 0.23 eV above the valence-band top and 0.83 eV below the conduction-band bottom. At a charge of +1 the hole has a wide orbital made of the band's own states, so that hole's energy is counted from the valence-band top, and moves with it from r²SCAN to HSE06.", "At a charge of 0, it has 4 Te at 2.97 Å, where Hg had 4 Te at 2.83 Å. At a charge of +1, with one unpaired electron and 40% of the atoms' spin on one Yb, it has 4 Te at 2.90 to 3.00 Å, where Hg had 4 Te at 2.83 Å.", "Formation energy, not settled: 1.11 eV with the Fermi level in mid-gap (0.87 eV at the valence-band top and 1.11 eV at the conduction-band bottom), under the conditions of growth that favour the defect most, with chemical potentials, counted from the elements at 0 K, of −3.47 eV for Yb and 0.00 eV for Hg, in equilibrium with elemental Hg, solid HgTe from the Materials Project and solid Yb₅Te₆ from our own calculations. These energies put the crystal 8 meV per atom above its competing phases of other formulas, which is within the functional's error, so it is taken as level with them, which narrows the chemical potentials' range or fixes them.", "At a charge of +1 the defect can capture an electron from the conduction-band bottom, which frees 0.83 eV. Its luminescence isn't settled, since its levels aren't, so these numbers are only for information. The atoms then move, by 2.0 amu^½ Å in mass-weighted distance, and give 0.07 eV to phonons, so the emission peaks at 0.76 eV. Of that relaxation, 0.04 eV is the correction for the cell's size, mostly for the ions' polarisation beyond it. The motion and its forces are only those within the cell. They relax too little within the cell for the phonons' energy to be told from noise, but by a classical estimate the band is 0.14 eV wide at half its height at 300 K. As it came, that energy is 16 meV, for a Huang–Rhys factor of 4.4, which is only for information. The two states' parabolas cross 2.0 eV up, which is the classical barrier to capture without light. Any error in HSE06's gap passes into these energies.", "At a charge of +2, +1 and −2 at least one starting structure didn't settle, or rearranged the whole cell, and is left out. Where Yb has a partly filled d or f shell, its levels are less sure, since r²SCAN misplaces such a shell. Spin–orbit coupling is left out, though it is strong in the f shell of Yb. Not every starting structure settled in the search for a distortion that traps a hole at a charge of 0, so a lower state at a charge of +1 may have been missed.", "Another form of this crystal is 4 meV per atom lower, so this one may be unstable to a distortion that this supercell can't hold."]}, "run_times": {"this_property": ["Our DFT code, r²SCAN single point, 2 runs (12 atoms): 16 s (3×3×3 k-mesh) and 32 s (90 k-points) on 4 vCPUs (AMD EPYC).", "Our DFT code, r²SCAN single point with band energies (12 atoms, 60 k-points, bands at 70 k-points): 29 s on 16 vCPUs (AMD EPYC).", "Our DFT code, r²SCAN single point with band energies (12 atoms, 60 k-points, bands at 4 k-points): 26 s on 4 vCPUs (AMD EPYC).", "Our DFT code, HSE06 single point (12 atoms, 36 k-points): 2.9 min on 16 vCPUs (AMD EPYC).", "Our DFT code, r²SCAN single point with band energies (12 atoms, 60 k-points, bands at 4 k-points): 28 s on 4 vCPUs (AMD EPYC).", "Our DFT code, r²SCAN DFPT Γ-point phonons, permittivity and Born charges with their ground state (12 atoms, 90 k-points, further k-points of its own for the field's response): 3.2 min on 16 vCPUs (AMD EPYC).", "pydefect, finite-size charge corrections, 12 runs: 2 to 3 s each on 4 vCPUs, summing to 29 s.", "Its runs, timed or not, include those on the perfect crystal, and any on an element, but not those behind its hull of competing phases."]}}